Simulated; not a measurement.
{"formula": "CuBSe2", "space_group": "Pna2_1", "property": "point defect", "of": {"defect": "Si on B's site"}, "method": {"name": "HSE06 supercell at one k-point, with the atoms held where r²SCAN left them after a search in PBEsol, and corrected for its size", "program": "VASP 6.6.1, with our DFT code for the band gap and the permittivities, and pydefect 0.10.1 for the correction"}, "notes": ["Charges from +1 to −1 were calculated, in a supercell of 64 atoms whose images lie 11.3 Å apart. There, at one mean-value k-point, away from Γ, VASP relaxed twelve defect structures with PBEsol, and then, with r²SCAN, the best at each charge that the defect held. A relaxation stops, often at its first step in the second functional, once it is predicted to gain under 4 meV more in the first or 8 meV in the second, and that gain is counted. One that runs out of steps may have up to 50 meV left. The size correction (after Kumagai and Oba) uses a static permittivity of 9.3 to 9.8 by axis.", "Only the nearest neighbours are listed, so longer bonds may be left out.", "The remaining notes are on the crystal's structure and ground state.", "r²SCAN puts Cu's and Ag's filled d levels too high, so such a compound's gap is typically 0.6 to 1.1 eV too narrow, and can close."], "caution": "Some of these results are doubtful; see the notes after them.", "values": {"host_band_gap_eV": 2.6, "stable_charges": [1, -1], "transition_levels": [{"charges": "+1/-1", "above_valence_band_eV": 1.41, "below_conduction_band_eV": 1.2}]}, "structure": {"cell": {"a": 6.137, "b": 7.381, "c": 5.986}, "sites": [["Cu", "4a", 0.0876, 0.1257, 0], ["B", "4a", 0.0647, 0.6266, 0.0084], ["Se", "4a", 0.0577, 0.6044, 0.6558], ["Se", "4a", 0.1072, 0.144, 0.607]], "relaxed_in": "r²SCAN", "starting_structure": "a calculated one from the Alexandria database"}, "ground_state": {"method": "r²SCAN", "program": "our DFT code", "energy_above_hull_meV_per_atom": 44, "magnetic_order": "none"}, "notes_on_the_results": {"notes": ["VASP then ran HSE06 on three of the defect's structures and on the perfect cell, with the atoms held. Those are the states that were stable in r²SCAN or might become so, and the hybrid hasn't tested any other charge. The valence-band top is the perfect cell's highest level, moved by r²SCAN's step from its k-point to the true top, and the gap of 2.6 eV is HSE06's by our DFT code.", "As the Fermi level rises through the gap, the defect's charge goes from +1 to −1. (+1/−1) lies 1.41 eV above the valence-band top and 1.20 eV below the conduction-band bottom. It takes more than one electron at once (negative U), and there the charge 0 lies 0.37 eV higher.", "Counting from the valence-band top, the study from r²SCAN's energies, in the same gap, has (+1/−1) at 1.41 eV.", "At a charge of +1, it has 4 Se at 2.24 to 2.29 Å, where B had 4 Se at 2.06 to 2.12 Å. At a charge of −1, it has 1 Cu at 2.20 Å and 3 Se at 2.27 to 2.37 Å, where B had 4 Se at 2.06 to 2.12 Å (of which 1 Se is now 3.49 Å away), and lies 1.3 Å off the site, and one Se atom has moved 0.9 Å off its site.", "HSE06 often makes so wide a gap too narrow, by a few tenths of an eV or, in the widest, by over 2 eV, so levels may lie further from one edge or both than is given, and one just inside the true gap may be missed.", "Another form of this crystal is 2 meV per atom lower, so this one may be unstable to a distortion that this supercell can't hold."], "on_the_method": {"known_error": "Twenty donors' levels were 0.13 eV from measured ones on average, but the eight deeper than 0.1 eV were 0.3 off and the worst 1.2."}}, "run_times": {"this_property": ["Our DFT code, r²SCAN single point (16 atoms, 36 k-points): 13 s on 4 vCPUs (AMD EPYC).", "Our DFT code, HSE06 single point with band energies (16 atoms, 32 k-points, bands at 4 k-points): 2.3 min on 16 vCPUs (AMD EPYC).", "Our DFT code, r²SCAN single point with band energies (16 atoms, 64 k-points, bands at 4 k-points): 21 s on 4 vCPUs (AMD EPYC).", "Our DFT code, r²SCAN DFPT Γ-point phonons, permittivity and Born charges with their ground state (16 atoms, 72 k-points, further k-points of its own for the field's response): 2.1 min on 16 vCPUs (AMD EPYC).", "pydefect, finite-size charge corrections, 13 runs: 2 to 3 s each on 4 vCPUs (AMD EPYC), summing to 27 s.", "Its runs, timed or not, include those on the perfect crystal, and the semilocal search for the defect's structures."]}}